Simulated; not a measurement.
{"material": "amorphous InGaZnO₄", "defect": "Y in place of In", "method": "These results are calculated by density functional theory, in the hybrid HSE06 unless a key names another functional. The film is modelled by 6 periodic cells, with no surface, which were chosen from 8 for a low energy and a wide gap. First the learned potential PET-MAD-S 1.6 quenched them from the melt at about 60 K/ps, with springs to keep hot anions from pairing. r²SCAN then aged each by keeping whichever of over 100 local disturbances lowered it, and r²SCAN+rVV10 relaxed it to zero stress. Plain r²SCAN then relaxed its atoms once more. Each site is a random In atom of a cell. The film only relaxes about the defect, and isn't melted or annealed with it, so an impurity that was there during growth may be bonded otherwise. Our plane-wave PAW DFT code relaxed each charge at fixed volume and spin, first in r²SCAN (500 eV) from distorted starts and from the neighbouring charges' structures, and then in HSE06 (450 eV) from the best of those, at the k-point (¼, ¼, ¼), with Γ too for the band edges. Spin–orbit coupling and zero-point motion are left out. Charged cells have Kumagai and Oba's correction, and vertical levels that of Gake et al., both in our own code, with the film's dielectric constants from perturbation theory in r²SCAN, at Γ in one to three of its cells.", "known_error": "In our tests, mostly on vacancies, H and main-group guests in oxides and nitrides, a site's thermodynamic level in HSE06 moved by 0.05 eV in VASP at the same structures (root mean square), by 0.2 in a cell four times as large, and by 0.2 with 60% more starts, which moved a mean of six sites by 0.1. Most hardly moved, and a few by 1 eV or more. Those starts moved HSE06's vertical levels by 0.4 eV, and formation energies in both HSE06 and r²SCAN by 0.2, apart from two sites in Si₃N₄. Where we compared them, HSE06's gaps of such cells lay from about 1.5 eV under measured ones (SiO₂ and AlN) to about 1 over (Nb₂O₅), so whether a level near an edge is in a real film's gap isn't settled.", "check_against_measurements": "In HSE06, eleven vertical levels in amorphous oxides were 0.9 eV from measured absorption, photoemission and detrapping energies (root mean square), which misses our bar of 0.6, though an absorption also has the attraction that these leave out. The error in a change was 1.2 eV, against 2.1 for predicting none. HSE06's thermodynamic levels in two silicate glasses failed against redox potentials in melts: under 80% of pairs were in order, and changes were worse than predicting none. A melt compensates each charge and these cells don't, and the errors follow the defect's charge, by about 1 eV for each unit.", "definitions": "A level is the Fermi level at which two relaxed charges are equal in energy, whatever barrier lies between them. A vertical level keeps the atoms of its first charge, and has no attraction between electron and hole. Each method's edges are its own highest filled and lowest empty levels of the same cell with nothing added. They can be tail states, and they and the film's own traps can lie on the miscoordinated atoms that a fast quench leaves. U is the level at which a charge gains an electron less that at which it loses one. It is given only at sites where every carrier is on or beside the defect, and the spin on the Y changes in both steps with no bond between anions made or broken, so its mean needn't be the difference of the mean levels. A carrier counts as spread if under about half of it lies in a sphere of 15 atoms' volume. So small a cell can't hold a shallow, hydrogen-like state. A state with no unpaired electron is spin-restricted. Each method has its own state of each charge, which is the lowest that it found, except that one with a spread carrier has to be 0.7 eV lower to count, and one with a carrier trapped elsewhere 0.5 eV. Charges that weren't tried can be lower, as the film itself can trap further carriers. A bond is any contact within 0.45 Å of the covalent radii's sum that no third atom bridges at over 80°. Formation energies have the Fermi level at the method's own valence edge, and exchange atoms with hcp Y and tetragonal In. They leave out what the glass itself gained, where undoing the defect shows a gain. If the Y held all the change, its formal valence would be the charge plus 3. An atom's spin or share is that in its Voronoi cell.", "charges_tried": ["+1", "0", "−1"], "site": "1 of 6", "place_angstrom": [1.69, 7.91, 7.05], "bonds_of_the_In_that_was_there_in_r2scan": "O at 2.16, O at 2.18, O at 2.18, O at 2.19, O at 2.19, O at 2.30 Å", "the_host_cells_atoms_by_number_of_bonds_in_r2scan": {"Ga": {"4": 6, "5": 8, "6": 1}, "In": {"5": 6, "6": 9}, "O": {"2": 1, "3": 20, "4": 38, "5": 1}, "Zn": {"4": 11, "5": 3, "6": 1}}, "structure_before_relaxing_made_from_the_r2scan_host": {"lattice_angstrom": [[10.942, -0.154, -0.306], [-0.154, 10.827, 0.158], [-0.302, 0.157, 10.75]], "positions_angstrom": {"Ga1": [3.92, 10.62, 8.98], "Ga2": [4.67, 2.75, 1.48], "Ga3": [8.18, 0.43, 5.32], "Ga4": [5.01, 9.77, 6.33], "Ga5": [0.41, 10.18, 9.8], "Ga6": [4.98, 7.7, 8.51], "Ga7": [7.88, 6.59, 10.1], "Ga8": [2.89, 10.76, 1.01], "Ga9": [5.82, 5.01, 3.67], "Ga10": [0.45, 5.38, 10.34], "Ga11": [8.26, 3.6, 6.56], "Ga12": [8.92, 6.56, 2.73], "Ga13": [6.26, 7.88, 3.9], "Ga14": [7.44, 6.81, 6.64], "Ga15": [8.37, 9.06, 1.46], "In16": [-0.2, 1.94, 5.29], "In17": [5.55, 2.37, 5.08], "In18": [5.66, 10.84, 2.97], "In19": [5.35, 5.43, 0.11], "In20": [1.86, 0.28, 6.72], "In21": [2.35, 1.67, 3.27], "In22": [3.07, 6.03, 2.58], "In23": [0.12, 4.09, 2.6], "In24": [2.75, 7.51, -0.29], "In25": [2.45, 4.02, 5.53], "In26": [0.57, 8.9, 2.4], "In27": [7.82, 9.44, 8.82], "In28": [8.68, 3.73, 10.2], "In29": [10.15, 1.23, 0.97], "O30": [9.84, 9.07, 9.24], "O31": [10.08, 5.34, 3.38], "O32": [4.79, 6.64, 4.02], "O33": [7.09, 9.92, 10.76], "O34": [3.82, 6.34, 9.24], "O35": [3.52, 3.52, 7.54], "O36": [9.29, 3.31, 8.1], "O37": [1.39, 9.42, 11.23], "O38": [9.79, 8.13, 3.26], "O39": [4.58, 4.26, 5.17], "O40": [9.6, 5.67, 9.81], "O41": [1.33, 4.12, 9.21], "O42": [6.87, 3.57, 4.03], "O43": [8.33, 0.29, 7.45], "O44": [0.33, 1.56, 7.42], "O45": [2.93, 1.9, 1.26], "O46": [1.66, 6.07, 0.93], "O47": [4.3, 7.04, 1.15], "O48": [4.81, 9.42, 4.46], "O49": [6.53, 3.07, 7.01], "O50": [3.78, 11.0, 7.17], "O51": [2.11, 4.25, 3.4], "O52": [8.77, 2.26, 5.42], "O53": [2.21, -0.34, 2.62], "O54": [9.93, 10.03, 1.48], "O55": [2.04, 1.89, 5.3], "O56": [8.43, 5.36, 6.09], "O57": [6.29, 0.52, 5.81], "O58": [7.02, 4.96, 10.36], "O59": [2.82, 0.84, 9.75], "O60": [5.72, 6.28, 7.21], "O61": [6.14, 7.41, 10.08], "O62": [4.22, 3.69, 10.53], "O63": [6.76, 8.94, 2.45], "O64": [2.45, 5.96, 6.43], "O65": [1.06, 6.87, 9.0], "O66": [7.18, 8.17, 5.47], "O67": [4.83, 4.52, 2.15], "O68": [5.95, 9.24, 7.88], "O69": [6.26, 1.79, 1.43], "O70": [7.18, 6.3, 3.23], "O71": [4.48, 1.68, 3.42], "O72": [1.47, 9.47, 5.53], "O73": [0.13, 1.08, 10.25], "O74": [8.47, 7.42, 11.72], "O75": [7.66, 0.65, 3.5], "O76": [-0.36, 7.47, 6.56], "O77": [9.75, 10.63, 5.23], "O78": [3.97, 8.96, 9.68], "O79": [1.44, 9.65, 8.36], "O80": [11.18, 1.84, 2.84], "O81": [5.44, 1.08, 9.13], "O82": [4.58, 10.18, 1.33], "O83": [0.31, 4.06, 5.92], "O84": [2.0, 7.68, 3.3], "O85": [8.15, 7.33, 8.29], "O86": [9.11, 3.06, 1.6], "O87": [3.84, 8.24, 6.88], "O88": [8.72, 1.49, -0.64], "O89": [0.32, 3.55, 0.58], "Zn90": [0.23, 3.51, 7.78], "Zn91": [1.79, 2.4, -0.31], "Zn92": [9.68, 1.3, 8.42], "Zn93": [5.19, 4.44, 7.19], "Zn94": [7.72, 2.47, 2.73], "Zn95": [6.65, 0.99, 10.67], "Zn96": [2.66, 5.19, 8.29], "Zn97": [6.65, 1.21, 7.69], "Zn98": [10.31, 8.85, 5.02], "Zn99": [5.57, 8.6, 0.63], "Zn100": [10.29, 5.62, 5.32], "Zn101": [4.0, 2.49, 9.1], "Zn102": [2.89, 9.17, 4.14], "Zn103": [4.2, 6.64, 5.83], "Zn104": [10.15, 7.34, 8.29], "Y105": [1.69, 7.91, 7.05]}}, "gap_in_hse06_ev": 2.77, "gap_in_r2scan_ev": 1.57, "levels": [{"charges": "+1/0", "above_valence_edge_in_hse06_ev": 0.52, "below_conduction_edge_in_hse06_ev": 2.25, "above_valence_edge_in_r2scan_ev": -0.27, "notes_on_hse06": ["Here the spin changes on the atoms beside the Y, and hardly on the Y itself."]}, {"charges": "0/−1", "above_valence_edge_in_hse06_ev": null, "below_conduction_edge_in_hse06_ev": null, "notes_on_hse06": ["Here there is no value, as a carrier is spread over the cell at charge −1."]}], "vertical_levels": [{"from_charge": "+1", "to_charge": "0", "above_valence_edge_in_hse06_ev": 2.02, "below_conduction_edge_in_hse06_ev": 0.75}], "states_in_hse06": [{"charge": "+1", "unpaired_electrons": 1, "carriers": "on or beside the defect", "lowest_of_the_charges_tried_at_fermi_levels": "below 0.52 eV", "formation_energy_in_r2scan_ev": -4.81, "correction_included_in_hse06_ev": 0.18, "bonds_of_the_added_Y": "O at 2.20, O at 2.24, O at 2.25, O at 2.27, O at 2.29, O at 2.35 Å", "atoms_with_most_spin": [{"atom": "O72", "spin": 0.88, "from_the_added_atom_angstrom": 2.4, "bonds": "Zn at 2.07, In at 2.25, Y at 2.35 Å"}], "other_minima": [{"uncorrected_energy_over_this_in_hse06_ev": 0.31, "unpaired_electrons": 1, "carriers": "some trapped elsewhere in the film"}], "unpaired_electrons_tried_in_either_method": [1], "starts": {"HSE06": 4, "r²SCAN": 17}, "largest_force_ev_per_angstrom": 0.042, "relaxed_positions_of_atoms_that_moved_over_0.15_angstrom": {"In20": [1.98, 0.5, 6.95], "O48": [4.97, 9.4, 4.45], "O66": [7.47, 8.1, 5.36], "O72": [2.0, 9.69, 5.57], "Zn98": [9.48, 8.66, 5.04], "Zn102": [3.12, 9.14, 3.92]}}, {"charge": "0", "unpaired_electrons": 0, "lowest_of_the_charges_tried_at_fermi_levels": "above 0.52 eV", "formation_energy_in_r2scan_ev": -5.08, "bonds_of_the_added_Y": "O at 2.18, O at 2.23, O at 2.26, O at 2.27, O at 2.29, O at 2.43 Å", "unpaired_electrons_tried_in_either_method": [0], "starts": {"HSE06": 1, "r²SCAN": 7}, "largest_force_ev_per_angstrom": 0.013, "relaxed_positions_of_atoms_that_moved_over_0.15_angstrom": {"O38": [9.66, 8.12, 3.16], "O66": [7.47, 8.09, 5.37], "O72": [1.67, 9.63, 5.5], "O76": [-0.52, 7.48, 6.5], "Zn98": [9.52, 8.67, 5.05], "Y105": [1.61, 7.97, 6.92]}}, {"charge": "−1", "unpaired_electrons": 1, "carriers": "some spread over the cell", "bonds_of_the_added_Y": "O at 2.18, O at 2.23, O at 2.25, O at 2.26, O at 2.29, O at 2.42 Å", "atoms_with_most_spin": [{"atom": "In26", "spin": 0.04, "from_the_added_atom_angstrom": 4.6, "bonds": "O at 2.08, O at 2.12, O at 2.18, O at 2.21, O at 2.33 Å"}], "unpaired_electrons_tried_in_either_method": [1], "starts": {"HSE06": 2, "r²SCAN": 11}, "largest_force_ev_per_angstrom": 0.008, "relaxed_positions_of_atoms_that_moved_over_0.15_angstrom": {"O38": [9.64, 8.13, 3.16], "O66": [7.46, 8.09, 5.37], "O72": [1.67, 9.63, 5.51], "O76": [-0.52, 7.48, 6.51], "Zn98": [9.51, 8.67, 5.05], "Y105": [1.61, 7.97, 6.92]}}]}